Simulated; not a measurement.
{"formula": "Tl6MnBr8", "space_group": "Fm-3m", "property": "magnetic ground state among collinear orders", "method": {"name": "r²SCAN+U+rVV10 (U = 1.7 eV on Mn)", "program": "dft", "known_error": "On oxides and halides with a U in our tests, it told rightly whether a magnet has a net moment or is an antiferromagnet in 158 of 184, missed measured ordered moments by 0.3 μB on average, and gave an order to 10 of 11 that really have none. Its competing phases and elements may have used any of our builds. Put on one zero, their energies agreed within 0.13 meV per atom in nine of ten, but about one magnetic run in fifty ended in another state."}, "notes": ["The moments are spins alone, and a site's is that within a sphere whose radius is about 0.4 of its atom's shortest bond.", "The values with spin–orbit coupling rest on a further run, with no atom moved and the spins started along c. All the others leave it out.", "In our tests on five chlorides and bromides, the gap in r²SCAN with a U was up to 1.5 eV too narrow.", "With spin–orbit coupling a gap in r²SCAN+U+rVV10 is usually too narrow, so it needn't be nearer the real one than the gap without."], "caution": "Some of these results are doubtful; see the notes after them.", "values": {"magnetic_order": "antiferromagnetic", "kind_of_order_is_decided_in_this_method": false, "net_moment_μB_per_formula_unit": 0.0, "site_moments_μB": {"Mn": [4.59, -4.59]}, "with_spin_orbit": {"sizes_of_spin_moments_μB": {"Mn": 4.59}}, "without_it_on_the_same_k_points": {"sizes_of_spin_moments_μB": {"Mn": 4.59}}, "list_of_orders": [{"order": "the ground state's order (spins opposed in 2/3 of the Mn–Mn pairs at 9.23 Å)", "energy_meV_per_magnetic_atom": -0.4}, {"order": "spins opposed in half of the Mn–Mn pairs at 9.23 Å", "energy_meV_per_magnetic_atom": -0.3}, {"order": "parallel spins", "energy_meV_per_magnetic_atom": 0}]}, "structure": {"cell": {"a": 13.055}, "sites": [["Tl", "24d", 0, 0.25, 0.25], ["Mn", "4a", 0, 0, 0], ["Br", "8c", 0.25, 0.25, 0.25], ["Br", "24e", 0.2095, 0, 0]], "relaxed_in": "r²SCAN+U+rVV10 (U = 1.7 eV on Mn)", "starting_structure": "a calculated one, made by putting other elements into a structure from the Materials Project or the Crystallography Open Database and relaxing it with the learned potential PET-OMat"}, "ground_state": {"method": "r²SCAN+U+rVV10", "program": "dft", "energy_above_hull_meV_per_atom": 55}, "notes_on_the_results": {"notes": ["By their coarse meshes of k-points, the list's energies can be several meV off.", "The magnetic order is undecided, since the lowest states are too close to rank with confidence. One of them has a net moment of 5.0 μB per formula unit, and the values are for another. Spins are opposed in 2/3 of the Mn–Mn pairs at 9.23 Å and in none at 13.06 Å. The spins form alternating (100) layers, 6.5 Å apart. With its spins parallel, the net moment is 5.00 μB per formula unit, which counts the spin outside the spheres too. The spins lie 9.2 Å or more apart and hardly couple, so they would be paramagnetic at all but the lowest temperatures.", "This is the lowest state found from three collinear starts. The list's distances and energies, per Mn, are from rougher runs with fewer k-points, on the structure relaxed from parallel spins. With the full k-points, and relaxed only where that promised a gain, this state lies 0.4 meV per Mn below parallel spins. Relaxing this order promised next to no gain, so its structure is the one to which the parallel start relaxed. The gap depends on the order: in r²SCAN+U+rVV10 and on the same k-points, another state, with a net moment of 5.0 μB per formula unit, has a gap that is 0.06 eV narrower.", "The ground state's band edges weren't searched for again with spin–orbit coupling, so its gap with that may be too wide."]}}